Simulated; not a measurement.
{"formula": "MnSi", "space_group": "P2_13", "property": "orbital make-up of the electronic states", "method": {"name": "r²SCAN, with Löwdin's projections of the states", "program": "our DFT code", "known_error": "In our tests on 61 crystals, our DFT code and VASP agreed within 0.05 eV on a centre and 1 point on a share nine times in ten, but another choice of orbitals often changes a share by 10 to 60% of itself, and typically moves a centre by 0.1 eV, or by 0.3 for an early metal's d and 0.7 for a metal's p."}, "notes": ["Our DFT code projects the states on free atoms' orbitals, made orthogonal by Löwdin's method, and our own script averages over energy, so counts and shares are approximate.", "A shell's centre is the mean energy of the middle 80% of its filled states, over all its element's atoms, and its marks are the means around their 10% and 90% points. Its count includes its share of the bonds, so a formally empty shell has one too.", "Energies are from the Fermi level, and states are counted down to −12 eV, or −17 for Si 3p. A shell may have gaps between its marks, so its centre is a mean and needn't be a level. Weight in a distant band can pull a mark far out, and the centre too.", "Densities of states are of both spins, and are converged to about 5%, except beside narrow peaks and in dips. Those at the Fermi level are averaged over about 0.1 eV, so beside a steep edge they take in its tail.", "The rest of the states lies in shells that aren't named, such as most elements' outer s, or in no orbital, as between the atoms. Most metals' empty p shells aren't projected on, so their neighbours' counts and shares take in part of that weight.", "The remaining notes are on the crystal's structure and ground state.", "r²SCAN can give a metal moments that are too large, or that the real one lacks, and can choose the wrong order."], "structure": {"cell": {"a": 4.556}, "sites": [["Mn", "4a", 0.1109, 0.1109, 0.1109], ["Si", "4a", 0.4047, 0.4047, 0.4047]], "relaxed_in": "r²SCAN", "starting_structure": "a measured one from the Crystallography Open Database"}, "values": {"filled_shells": {"Mn 3d": {"electrons_per_atom": 6.0, "centre_eV": -2.38, "lower_mark_eV": -5.0, "upper_mark_eV": -0.7}, "Si 3p": {"electrons_per_atom": 2.9, "centre_eV": -4.65, "lower_mark_eV": -9.3, "upper_mark_eV": -1.5}}, "states_at_the_fermi_level_per_eV_per_atom": 0.25, "mean_states_per_eV_per_atom_in_ranges_from_the_fermi_level": {"−1.5 to 0 eV": 0.67, "−0.3 to 0 eV": 0.33, "0 to 0.3 eV": 0.28, "0 to 1.5 eV": 0.55}, "shares_at_the_fermi_level_percent": {"Mn 3d": 84, "Si 3p": 11, "the rest": 6}, "states_at_the_fermi_level_per_eV_per_atom_of_its_element": {"Mn 3d": 0.41, "Si 3p": 0.052}}, "ground_state": {"method": "r²SCAN", "program": "our DFT code", "energy_above_hull_meV_per_atom": 0, "magnetic_order": "ferromagnetic"}, "notes_on_the_results": {"notes": ["Within 1.5 eV of the Fermi level the density of states, per eV and atom and averaged over about 0.1 eV, is highest (1.09) at the lower end of that range. Within 1.5 eV of the Fermi level it is lowest (0.25) at +0.05 eV."]}, "run_times": {"this_property": ["Our DFT code, r²SCAN single point with density of states (8 atoms, 8×8×8 k-mesh, 15×15×15 k-mesh for the density of states, spin-polarised): 23 s on 16 vCPUs (AMD EPYC)."]}}